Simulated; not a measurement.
{"step": "H2O* + O* → 2 OH*", "face": "Al₃Sc(111)", "about": "Part of a network of reactions for the thermal atomic layer deposition of Al3Sc on itself. The slab was cut from the crystal at rev-vdW-DF2's lattice (a = 4.094 Å), and is 7.3 Å thick, with its lowest 50% of atoms held and Al and Sc outermost. In rev-vdW-DF2 it had the lowest surface energy of 9 endings of 5 low-index faces that aren't polar, each in its smallest cell, at chemical potentials midway between those of the film's equilibria with its two neighbouring solids. In rev-vdW-DF2's tests of this slab with Cl, CO and an adatom, a finer k-mesh than the energies' moved an energy of adsorption by up to 0.03 eV (2.3%), a wider cell (where the site was the same) by 0.04 eV (2.8%), and more held layers by 0.11 eV (7.6%), where the percentages are of those energies' mean size.", "method": "Plane-wave PAW DFT in our DFT code. rev-vdW-DF2 made the structures and vibrations, from starts that learned potentials proposed, and r²SCAN+rVV10, optB88-vdW and RPBE are single points on those structures. optB88-vdW is close kin to rev-vdW-DF2, so their agreement shows little, and RPBE has no dispersion, so it binds large fragments too weakly. A star marks what is adsorbed. Each fragment is alone in its cell on a clean face, where a film that grows is crowded and rough. Energies are electronic, with no zero-point energy unless they say so. The slab is Al48Sc16, with its lowest 32 atoms held, in a cell of 1.16 nm² by 22.5 Å, with a dipole correction. Its k-mesh is 2×2 shifted for structures and 3×3 shifted for energies, which are extrapolated from a Gaussian smearing of 0.2 eV. Each energy had a search for lower electronic states. rev-vdW-DF2's also tested for a magnet, and the other methods have spin only where it found one. Wavenumbers are with the slab held still, so by the reduced mass the stretch of a bond to one of its atoms is too low, by up to about half where that atom is much the lighter. Reactants and products are each at their lowest found, and apart, from runs that aren't among those timed here. Atoms count as bonded within 1.22 times the sum of their covalent radii plus 0.1 Å, and hollows of different stacking aren't told apart.", "search": "The learned potential PET-MAD began 18 scans and 40 guesses with the bonds half made, and refined the lowest, which it also tried at 24 other places. Another learned potential climbed from 32 copies of the lowest tops. DFT tried 3 of the lowest paths, and a lower one may exist. Moves between sites and conformers are taken to be faster than the step. One calculator jumped between all these structures, which is the likely cause of any warning on its trajectory's energy.", "known_errors": ["Against 15 barriers of small molecules on Ru, Rh, Ir and NiAl, derived from measurements (three are those of functionals that match molecular beams, one of them RPBE), the mean absolute error was 0.41 eV (46% of the mean size) in rev-vdW-DF2, 0.50 (55%) in r²SCAN+rVV10, 0.35 (39%) in optB88-vdW and 0.16 (18%) in RPBE. On average rev-vdW-DF2 put the 7 from the gas 0.56 eV (77%) too low, the 5 splittings on the surface 0.29 eV (31%) too low and the 3 recombinations 0.28 eV (22%) too high. In rev-vdW-DF2, 29 differences between them of over 0.2 eV (0.87 on average) were 58% off, and 86% had the right sign. So rev-vdW-DF2 missed our pass mark (0.2 eV and 25%, with differences under 50% off and 85% right in sign). RPBE met it. Trends between faces are barely tested. No measured case had a halogen, a precursor or a large ligand, or was on Mo or a silicide.", "A random 162 steps were searched again on PET-MAD alone, about three times as hard and from another seed. In rev-vdW-DF2 its top was over 0.1 eV lower (about 14% of a typical barrier) in 24, and that much higher in 11. Only 10 of the lower ones were converged saddles that lead to the products, and those were at most 0.5 eV lower.", "As a test of the program alone, VASP made r²SCAN+rVV10 single points on the same structures for 1099 steps of smaller fragments without spin. Its barriers differed from our DFT code's by a mean 0.004 eV (0.6% of their mean size), and by at most 0.03."], "outcome": "The top is a saddle that was converged on DFT's forces, with a negative curvature along its mode. DFT relaxations from its two sides gave the structures before and after it. Those could stop at 0.05 eV/Å, so either may be a shelf and no true minimum.", "top_above_the_reactants_eV": {"rev-vdW-DF2": 0.48, "r²SCAN+rVV10": 0.52, "optB88-vdW": 0.5, "RPBE": 0.6, "range": "0.12 eV, 23% of their mean size (0.04 eV without RPBE)"}, "reaction_energy_eV": {"rev-vdW-DF2": -0.07, "r²SCAN+rVV10": -0.12, "optB88-vdW": -0.05, "RPBE": 0.12, "range": "0.24 eV, of values near zero (0.07 eV without RPBE)", "signs": "differ, but only by RPBE's"}, "rates": {"about": "By transition-state theory, at kT/h over the highest in free energy of the top and the two sides, with no tunnelling, diffusion or count of equivalent paths. Where two fragments meet, a constant is per site, and is to be multiplied by both coverages. The adsorbate's atoms vibrate harmonically on a rigid slab, with imaginary modes and those under 50 cm⁻¹ raised to that, which understates the entropy of what is loosely bound.", "°C": [200, 300, 400], "forward": {"rev-vdW-DF2_zero_point_change_to_the_top_eV": -0.11, "rev-vdW-DF2_prefactor_over_the_top_at_300_°C_per_s": "1.4e+12", "log10_rate_constant_per_s": {"rev-vdW-DF2": [8.2, 8.9, 9.4], "r²SCAN+rVV10": [7.7, 8.5, 9.0], "optB88-vdW": [8.0, 8.7, 9.2], "RPBE": [6.9, 7.8, 8.5], "range": [1.3, 1.1, 0.9], "range_without_RPBE": [0.5, 0.4, 0.4]}}, "backward": {"rev-vdW-DF2_zero_point_change_to_the_top_eV": -0.1, "rev-vdW-DF2_prefactor_over_the_top_at_300_°C_per_s": "2.3e+13", "log10_rate_constant_per_s": {"rev-vdW-DF2": [8.6, 9.4, 10.0], "r²SCAN+rVV10": [7.5, 8.6, 9.3], "optB88-vdW": [8.6, 9.4, 10.0], "RPBE": [9.3, 10.0, 10.5], "range": [1.8, 1.4, 1.2], "range_without_RPBE": [1.1, 0.8, 0.7]}}}, "in_rev-vdW-DF2": {"apart": {"H2O*": "O to 1 Sc", "O*": "O to 2 Al and 1 Sc", "OH*": "O to 2 Al and 1 Sc"}, "along_the_path": {"before": {"eV_against_the_top_on_the_structures_mesh": -0.43, "parting_O1–H2_Å": 0.98, "forming_H2–O4_Å": 2.15, "bonded": "O to 1 Sc; O to 2 Al and 1 Sc"}, "top": {"eV_against_the_top_on_the_structures_mesh": 0.0, "parting_O1–H2_Å": 1.32, "forming_H2–O4_Å": 1.13, "bonded": "O to 1 Sc; H to 1 Sc; O to 2 Al and 1 Sc"}, "after": {"eV_against_the_top_on_the_structures_mesh": -0.03, "parting_O1–H2_Å": 1.63, "forming_H2–O4_Å": 1.02, "bonded": "O to 1 Sc; O to 2 Al and 1 Sc"}}, "at_the_top": {"bonds_to_the_slab_Å": {"O1–Sc(s)": [2.04], "H2–Sc(s)": [2.22], "O4–Al(s)": [1.89, 1.89], "O4–Sc(s)": [2.3]}, "own_bonds_Å": {"O1–H3": 0.96, "H2–O4": 1.13}, "bader_charge_e": -1.67, "bader_charges_e": {"O1": -1.24, "H2": 0.62, "H3": 0.57, "O4": -1.62}, "work_function_eV": {"clean": 4.43, "with_it": 4.1}, "d_band_centre_of_the_bonded_atoms_when_clean_eV": 1.95, "largest_move_of_a_slab_atom_Å": 0.28, "wavenumbers_cm-1": "506i 79 94 209 358 380 445 574 864 1170 1635 3791", "structure_Å": "O1 0.00 0.00 2.10; H2 1.13 0.64 1.85; H3 -0.43 -0.18 2.95; O4 1.80 1.01 1.01; Sc(s) -0.02 -0.03 0.07; Al(s) 3.01 -0.03 0.00; Al(s) 1.52 2.58 0.00"}}, "run_times": ["a search for a fragment's poses with the learned potential PET-MAD (67 atoms): 95 s on 16 vCPUs (AMD EPYC).", "a search for a step's saddles with the learned potential PET-MAD (68 atoms): 356 s on 16 vCPUs (AMD EPYC).", "rev-vdW-DF2 search for a saddle and its ends in our DFT code, with the learned potential PET-MAD choosing the steps (68 atoms): 524 s on 16 vCPUs (AMD EPYC).", "rev-vdW-DF2 relaxation of a slab in our DFT code (64 atoms): 17 s on 16 vCPUs (AMD EPYC).", "rev-vdW-DF2 single point on a slab in our DFT code, with a search for lower electronic states, 3 runs (64 to 68 atoms): 12 to 129 s each on 16 vCPUs (AMD EPYC).", "r²SCAN+rVV10 single point on a slab in our DFT code, with a search for lower electronic states, 2 runs (64 to 68 atoms): 69 s each on 16 vCPUs (AMD EPYC).", "optB88-vdW single point on a slab in our DFT code, with a search for lower electronic states, 2 runs (64 to 68 atoms): 27 to 29 s each on 16 vCPUs (AMD EPYC).", "RPBE single point on a slab in our DFT code, with a search for lower electronic states, 2 runs (64 to 68 atoms): 25 to 31 s each on 16 vCPUs (AMD EPYC, Intel Xeon).", "searches for saddles and their ends with a learned potential, and not DFT (68 atoms): 16 s on one shared H100.", "rev-vdW-DF2 force constants of an adsorbate by finite differences in our DFT code (68 atoms): 211 s on 16 vCPUs (AMD EPYC)."]}